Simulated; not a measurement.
{"formula": "La5PdSe8", "space_group": "I-4", "property": "refractive index and optical absorption", "method": {"name": "r²SCAN+rVV10 by independent particles, moved to HSE06's gap, without excitons, local fields, phonons or spin–orbit coupling", "program": "dft", "known_error": "We have no test on magnets, and in our tests on 54 other crystals with direct gaps over 1.2 eV, it missed the refractive index measured below the gap by 3% on average."}, "notes": ["The onsets share the error of HSE06's gap. In our one test on a magnet of a 4d or 5d metal HSE06's gap was about 2 eV wider than the measured one, and in 44 magnetic insulators of 3d metals it missed by 0.7 eV on average.", "The remaining notes are on the crystal's structure and ground state.", "Without a U, the gap in r²SCAN+rVV10 of a compound with moments on an open d shell can be several times too narrow.", "r²SCAN+rVV10 can choose the wrong magnetic order, or give one to a crystal that really has none."], "caution": "Some of these results are doubtful; see the notes after them.", "structure": {"cell": {"a": 8.901, "c": 9.193}, "sites": [["La", "2a", 0, 0, 0], ["La", "8g", 0.1308, 0.2517, 0.614], ["Pd", "2c", 0, 0.5, 0.25], ["Se", "8g", 0.0602, 0.1955, 0.289], ["Se", "8g", 0.0815, 0.3174, 0.9288]], "relaxed_in": "r²SCAN+rVV10", "starting_structure": "a calculated one from the Alexandria database"}, "values": {"refractive_index_at_long_wavelengths": 2.94, "electronic_permittivity": 8.64, "refractive_index_at_589_nm": 3.04, "refractive_index_at_589_nm_by_polarisation": {"across c": 3.07, "along c": 2.99}, "birefringence_at_long_wavelengths": 0.213, "birefringence_at_589_nm": 0.143, "abbe_number": null, "onset_of_direct_absorption_at_1_per_μm_eV": 1.68, "onset_above_band_gap_eV": 0.2, "onset_of_direct_absorption_at_10_per_μm_eV": 1.7, "direct_absorption_at_589_nm_per_μm": 3.4, "efficiency_of_an_ideal_solar_cell_0.5_μm_thick_by_direct_absorption_percent": 24.4}, "ground_state": {"method": "r²SCAN+rVV10", "program": "dft", "energy_above_hull_meV_per_atom": 88, "magnetic_order": "antiferromagnetic"}, "notes_on_the_results": {"notes": ["Every transition is moved up by 0.93 eV, which makes the least direct gap 1.68 eV, as in HSE06. The band gap in HSE06 is 1.48 eV, and without phonons nothing is absorbed between the two.", "The transition across r²SCAN+rVV10's least direct gap is forbidden or nearly so: its Kane energy 2|p|²/m is under 0.01 eV. The first transition at that point whose mean Kane energy is 1 eV or more lies 2.06 eV higher. But absorption is strong just above that gap, so the transition across the least direct gap doesn't describe the edge.", "Some polarisation reaches 1 per μm at 1.68 eV, and at 1.88 eV all of them do, a spread of 0.20 eV. By axis, it is first reached at 1.68 eV across c and 1.88 eV along c.", "Up to 9 eV, the mean ε₂, smoothed by 0.1 eV, has peaks of 5.8 at 1.8 eV and 11 at 5.7 eV.", "Light of 589 nm lies above the direct gap, so the index there is the real part of a complex one, which we haven't tested and which can change fast with the wavelength. The mean index rises by 0.5280 from 656 to 486 nm, for an Abbe number of 3.9, which doesn't count, since the crystal absorbs at or near those wavelengths.", "Sunlight (AM1.5G) offers 29.7 mA/cm² above the band gap of 1.48 eV, of which a film 500 nm thick on a mirror, with no reflection at its front, absorbs 22.6 by direct transitions. With only the radiative loss of a perfect absorber with that gap, a film's efficiency would be 24.4%. That is as uncertain as the absorption near the edge.", "The shift exceeds the gap that it corrects, so the strength of the absorption near the edge is uncertain. Where that absorption is strong, the index is uncertain too, even at long wavelengths. In a magnet one shift for all transitions is crude, and those within an ion's own shell, which colour many such crystals, are missing. r²SCAN+rVV10 misplaces the f levels of La, so the transitions from or to them are unreliable.", "The order of its spins splits polarisations that the given structure makes alike, so the spread of the onsets is unsure, and the birefringence may owe something to that order."]}, "run_times": {"this_property": ["HSE06 single point with band energies (28 atoms, 16 k-points, bands at 6 k-points, spin-polarised): 4.2 min on 32 vCPUs (Intel Xeon).", "r²SCAN+rVV10 single point with independent-particle optics (28 atoms, 63 k-points, 462 bands, k·p interpolation between the k-points, spin-polarised): 5.5 min on 16 vCPUs (Intel Xeon).", "r²SCAN+rVV10 single point with independent-particle optics (28 atoms, 63 k-points, 1 k-point for the optics, 172 empty bands, spin-polarised): 2.9 min on 16 vCPUs (AMD EPYC).", "Together these used 4.5 vCPU-hours."]}}